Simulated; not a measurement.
{"formula": "Cs2PuSe3", "space_group": "C2/c", "property": "relaxed structure and formation energy", "method": {"name": "r²SCAN+rVV10", "program": "dft", "known_error": "On compounds of Pa to Cm in our tests, with or without rVV10, it missed over 50 measured formation enthalpies by 0.07 to 0.08 eV per atom and 147 volumes by 2.2% on average."}, "notes": ["A learned potential took the relaxation's first steps, and DFT finished it. No distortion of lower symmetry was looked for, except any that an order of spins or orbitals brings, so the crystal may be unstable against one.", "The values with spin–orbit coupling rest on a further run, with no atom moved and the spins started along c. All the others leave it out. With Pa to Cm we haven't tested the coupling's effect on the formation energy against measurement, and it can differ much between functionals and between programs.", "The hull is built from a list of measured and predicted phases of these elements, in the same method. Most of those were relaxed by a learned potential and then loosely by DFT, which in a few left the potential's cell as it was.", "In our tests the cohesive energies of Th to Cm missed by up to 1 eV per atom.", "The density takes Pu's mass number as 244.", "A label such as Se1 counts that element's sites, in the structure's order.", "The formation energy is relative to bcc Cs, distorted δ-Pu (not its usual form, antiferromagnetic in r²SCAN+rVV10, unlike the real metal) and trigonal Se.", "Our list of phases has no other structure of this formula, so none was compared.", "A partly filled 5f shell has several states in r²SCAN, and a calculation can end in one that is up to 0.1 eV per atom above the lowest, with another gap and another ranking of the magnetic orders.", "The moments on plutonium are the spins alone, without the orbital moment, which opposes the spin and is usually as large or larger. The real moments on plutonium, and their order, may be quite different, or they may vanish. With five 5f electrons plutonium's real moment is about 1 μB at most, and with six it is zero, so a larger spin here doesn't mean a larger real moment.", "Plutonium has no stable isotope, so this crystal is radioactive.", "r²SCAN+rVV10 can choose the wrong magnetic order, or give one to a crystal that really has none."], "caution": "Some of these results are doubtful; see the notes after them.", "structure": {"cell": {"a": 13.154, "b": 9.506, "c": 7.701, "beta": 94.47}, "sites": [["Cs", "8f", 0.1561, 0.1619, 0.2037], ["Pu", "4e", 0, 0.5794, 0.25], ["Se", "4e", 0, 0.8563, 0.25], ["Se", "8f", 0.1402, 0.4692, 0.5004]], "relaxed_in": "r²SCAN+rVV10", "before_relaxation": {"source": "a calculated one from the Alexandria database", "space_group": "C2/c", "cell": {"a": 13.707, "b": 9.615, "c": 7.703, "beta": 94.29}, "sites": [["Cs", "8f", 0.1577, 0.1572, 0.2117], ["Pu", "4e", 0, 0.579, 0.25], ["Se", "4e", 0, 0.8561, 0.25], ["Se", "8f", 0.1364, 0.48, 0.5062]]}}, "values": {"formation_energy_eV_per_atom": -1.517, "energy_above_hull_meV_per_atom": 97, "cohesive_energy_eV_per_atom": 3.75, "band_gap_eV": 0.35, "gap_is_direct": false, "least_direct_gap_eV": 0.37, "density_g_per_cm3": 5.17, "volume_Å3_per_atom": 40.0, "magnetic_order": "ferromagnetic", "kind_of_order_is_decided_in_this_method": false, "net_moment_μB_per_formula_unit": 4.0, "formation_energy_with_spin_orbit_eV_per_atom": -1.538, "band_gap_with_spin_orbit_eV": 0.34, "dimensions_of_bonding": 3, "is_polar": false, "nearest_neighbours_Å": {"Pu–Se": 2.63, "Cs–Se": 3.59}, "neighbours": {"Cs": "6 Se at 3.59 to 3.92 Å", "Pu": "5 Se (1 at 2.63, 2 at 2.77 and 2 at 2.80 Å)", "Se1": "1 Pu at 2.63 Å and 4 Cs (2 at 3.59 and 2 at 3.92 Å)", "Se2": "2 Pu at 2.77 and 2.80 Å (96° apart) and 4 Cs at 3.60 to 3.84 Å"}, "lowest_mixture_of_other_formulas": [{"formula": "CsPuSe2", "space_group": "P6_3/mmc", "share_of_atoms": 0.667, "formation_energy_eV_per_atom": -1.832, "structure_is_from": "Alexandria"}, {"formula": "Cs2Se2", "space_group": "Pbam", "share_of_atoms": 0.333, "formation_energy_eV_per_atom": -1.179, "structure_is_by_analogy": true}], "energy_above_that_mixture_meV_per_atom": 97}, "notes_on_the_results": {"notes": ["Through its 5 Se, Pu shares edges with 2 Pu. That count leaves out Cs.", "The magnetic order is undecided, since an order that lay near or below parallel spins in rougher runs has no final run on this structure.", "A distortion to a lower symmetry strains the crystal by up to 0.8% and shifts atoms by up to 0.03 Å, which is averaged out in the structure that is given. Before that averaging, Pu has 5 Se at 2.63 to 2.82 Å.", "The band gap is indirect, from a point near k = (0.78, 0.21, 0.12) to the zone-boundary point k = (0.5, 0.5, 0). Both edges of the gap belong to the majority spin. The least direct gap within one spin lies at a point near k = (0.83, 0.17, 0.08). r²SCAN puts the filled 5f levels of plutonium too high and the empty ones too low, so the real gap may be much wider than r²SCAN's. Here k is in the reciprocal axes of the conventional cell.", "Spin–orbit coupling changes the gap by at most a third, and on average narrows the direct gaps by under a third of the least one, so the bands are taken not to be inverted by it."]}, "run_times": {"relaxation_and_ground_state": ["The learned potential PET-OMat, first guess at the structure, which DFT may not use (12 atoms): 8 s on 4 vCPUs (Intel Xeon).", "r²SCAN+rVV10 single point (12 atoms, 24 k-points, spin-polarised): 2.5 min on 4 vCPUs (Intel Xeon).", "r²SCAN+rVV10 single point, 17 runs (spin-polarised): from 12 s (12 atoms, 30 k-points, light settings) to 5.9 min (24 atoms, 18 k-points, light settings) on 16 vCPUs, summing to 31 min.", "r²SCAN+rVV10 relaxation, 7 runs (spin-polarised): from 2.5 min (12 atoms, 36 k-points, 12 steps) to 38 min (24 atoms, 24 k-points, 13 steps) on 16 vCPUs, summing to 1.7 h.", "r²SCAN+rVV10 single point with band energies, 4 runs (12 atoms, spin-polarised): from 65 s (24 k-points, bands at 19 k-points) to 5.4 min (80 k-points, bands at 177 k-points) on 16 vCPUs (Intel Xeon), summing to 11 min.", "r²SCAN+rVV10+SOC single point with band energies, 2 runs (12 atoms, 24 k-points): 14 min (bands at 19 k-points) and 35 min (with a search for the band edges over many further k-points) on 16 vCPUs (Intel Xeon).", "Together these used 52 vCPU-hours."]}}